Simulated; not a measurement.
{"formula": "Rb3InBr4", "space_group": "I4/mmm", "property": "Bader charges", "method": {"name": "r²SCAN+rVV10, with Bader's analysis of the density", "program": "our DFT code", "known_error": "In our tests on over 100 crystals, our DFT code's and VASP's mean charges of an element differed by 0.01 e in the median, and by about 0.3 e at most, in perchlorates, where our DFT code's match a calculation with all the electrons."}, "notes": ["A Bader charge is not an oxidation state: in a salt it's usually smaller, and in an alloy it also counts how the atoms share the space.", "Our own script averages the atoms' charges, and gives any maximum of the density on a bond between two like atoms of a non-metal or metalloid to those atoms.", "The remaining notes are on the crystal's structure and ground state.", "The gap of a halide in r²SCAN+rVV10 is typically 25 to 35% too narrow, by our tests."], "values": {"mean_charges_e": {"Rb": 0.83, "In": 0.71, "Br": -0.8}, "mean_basin_volumes_Å3": {"Rb": 29.1, "In": 34.1, "Br": 46.4}}, "structure": {"cell": {"a": 6.769, "c": 13.536}, "sites": [["Rb", "2a", 0, 0, 0], ["Rb", "4d", 0, 0.5, 0.25], ["In", "2b", 0, 0, 0.5], ["Br", "4c", 0, 0.5, 0], ["Br", "4e", 0, 0, 0.2555]], "relaxed_in": "r²SCAN+rVV10", "starting_structure": "a calculated one from the Alexandria database"}, "ground_state": {"method": "r²SCAN+rVV10", "program": "our DFT code", "energy_above_hull_meV_per_atom": 28, "magnetic_order": "none"}, "run_times": {"this_property": ["Our DFT code, r²SCAN+rVV10 single point with Bader charges (8 atoms, 147 k-points): 17 s on 4 vCPUs (AMD EPYC)."]}}